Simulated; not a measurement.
{"formula": "Ba3CaGe2", "space_group": "Ibam", "property": "infrared spectrum", "method": {"name": "r²SCAN, from the harmonic vibrations at Γ and the Born charges", "program": "dft", "known_error": "In our tests of r²SCAN on 200 measured infrared and Raman lines of 41 crystals, half of the frequencies were within 1.6% and nine in ten within 7%, soft ones worst, but no intensity was compared with a measurement."}, "notes": ["By symmetry, the optical modes are 4Ag + 6B1g + 4B2g + 4B3g, seen in Raman spectra alone; 3B1u + 5B2u + 5B3u, seen in infrared spectra alone; and 2Au, seen in neither.", "Only a few kinds of bond are examined in naming a mode's motion, so it may also stretch others.", "The lines are at their harmonic, transverse frequencies. Stability away from Γ wasn't calculated. Intensities are areas, averaged over directions and for a mole of the formula as it's written. A relative one has the largest as 100, and is null where symmetry forbids the line. Brackets give the direction of the field that is absorbed. Only the main shares of the kinetic energy are given."], "caution": "Some of these results are doubtful; see the notes after them.", "values": {"infrared_active_lines": 13, "strongest_line_cm-1": null}, "structure": {"cell": {"a": 7.748, "b": 16.053, "c": 7.319}, "sites": [["Ba", "4a", 0, 0, 0.25], ["Ba", "8j", 0.2017, 0.3126, 0], ["Ca", "4b", 0.5, 0, 0.25], ["Ge", "8j", 0.2223, 0.6128, 0]], "relaxed_in": "r²SCAN", "starting_structure": "a calculated one from the Alexandria database"}, "ground_state": {"method": "r²SCAN", "program": "dft", "energy_above_hull_meV_per_atom": 43, "magnetic_order": "none"}, "notes_on_the_results": {"notes": ["In r²SCAN the least direct gap is only 0.17 eV, under our limit of 0.3 eV, below which the response to a field may not be converged. So the spectrum's numbers are only as calculated, and none but the number of lines counts as a value.", "The Born charges, as means over directions and each element's atoms, are 2.03 for Ba, 1.72 for Ca and −3.91 for Ge. A line's dipole needn't follow from the mean Born charges, since their principal values run from 0.85 to 2.99 for Ba.", "The remaining notes are on the crystal's structure and ground state.", "In r²SCAN, a gap as narrow as this crystal's is often half the real one, or less."]}, "run_times": {"this_property": ["r²SCAN DFPT Γ-point phonons, permittivity and Born charges with their ground state (12 atoms, 96 k-points, 384-point k-mesh for the density and further k-points of its own for the field's response): 2.2 min on 16 vCPUs (AMD EPYC).", "r²SCAN DFPT Γ-point phonons with their ground state (12 atoms, 320 k-points): 2.1 min on 16 vCPUs (AMD EPYC).", "Together these used 68 vCPU-minutes."]}}